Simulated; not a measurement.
{"title": "On α-AlF₃(01-12) at its fivefold site, one Al atom takes 2 PEt₃", "sort": "ligand addition", "process": "A model of a step in thermal atomic layer etching. Materials and reagents are varied systematically, so this pair needn't be a known or workable etch.", "surface": "α-AlF₃(01-12) at its fivefold site. The reacting atom is one of the top Al atoms, chosen for its low coordination. It starts with 5 F as neighbours, of which no F is terminal.", "notation": "Each energy is that of its equation's right side less the left, so it's negative where energy is released. What isn't in square brackets is a gas. PEt₃ is triethylphosphine.", "series": [{"series": "On fluorides and fluorinated surfaces, a metal atom takes 2 PEt₃", "what_changes": "the surface", "here": "α-AlF₃(01-12) at its fivefold site"}, {"series": "On surfaces of AlF₃, a metal atom takes 2 PEt₃", "what_changes": "the face or the site", "here": "α-AlF₃(01-12) at its fivefold site"}, {"series": "On α-AlF₃(01-12) at its fivefold site, one Al atom takes 2 of a neutral base", "what_changes": "the ligand", "here": "PEt₃"}, {"series": "On α-AlF₃(01-12) at its fivefold site, one Al atom takes one PEt₃ after another", "what_changes": "their number", "here": 2}], "method": {"slab": "The slab was cut from the crystal, at r²SCAN+rVV10's lattice, as a stoichiometric and nonpolar one whose ending the learned potential PET-MAD chose. Both its sides were relaxed in r²SCAN+rVV10 before its lowest atoms were held. For this record DFT relaxed all but the 56 held atoms of the slab's 192 (Al₄₈F₁₄₄), in a periodic cell of 13.87 by 13.87 Å at 88° (1.92 nm²) that is 30 Å high.", "dft": "Plane-wave PAW DFT in our DFT code, with a cutoff of 570 eV (around which the plane waves fade out), the Γ point alone, Gaussian smearing of 0.02 eV and a dipole correction. Each gas is one molecule in a box, at the same cutoff. Structures were converged on r²SCAN+rVV10's own forces, to 0.03 eV/Å unless a doubt says otherwise, by our optimiser, in which a learned potential only chooses the next point. Each energy is then a single point with a search for lower electronic states, magnetic ones included. The values in HSE06-D3(BJ), rev-vdW-DF2, RPBE and ωB97M-V are such single points on r²SCAN+rVV10's structures, and not those methods' own minima or saddles. RPBE has no dispersion term, so can put a state that dispersion binds, as it does a large adsorbed molecule, far too high.", "search": "Each changed surface was searched with the potential PET-MAD-S 1.6, learned from r²SCAN without spin, with D3(BJ) added, in 192 to 576 relaxations from random starts, short hot dynamics, ligands placed anew and hops of anions. Only forms in which every ligand is whole and bonded to the reacting atom, and no other metal atom has moved by over 1.6 Å, were counted. Those counts include a deeper search, from new starts and with more moves of anions, for the surface without its Al atom and 3 F. The vacancy was also searched without the limit on moves. More starts were then made from these states' forms and their relatives' (with other ligands, or more or fewer, on this slab or a like one), and most were first relaxed and ranked with a second learned potential. Such a start led DFT to the given form of [the surface without its Al atom and 3 F, with its other metal atoms free to change sites]. This record's counts and times leave out that ranking, and the starts that weren't kept. Molecules' shapes and spins were searched with the learned potential OrbMol-v2. DFT relaxed the lowest one or few of each, and its own lowest is given. A lower form may exist.", "crystal": "The bulk crystal is AlF₃ in the space group R-3c, relaxed in r²SCAN+rVV10, with a 5×5×5 mesh of k-points."}, "known_errors": ["This sort of step hasn't been checked against measurements on surfaces.", "A search with twice the effort and another seed led DFT to a form of one of the changed surfaces over 0.1 eV lower in 11 of 46 repeated cases (by up to 1.33 eV). Those repeats were made without any deeper search. On halides, slabs with 1.5 to 2.1 times the atoms changed 12 cases' energies by 0.076 eV on average (2.1% of their mean size), and by at most 0.22. VASP, on the same structures and where it found the same total moments, changed 26 cases' energies by 0.035 eV on average (1.3% of their mean size), and by at most 0.18. A finer k-mesh changed 24 cases' energies by 0.007 eV on average (0.2% of their mean size), and by at most 0.08.", "With two or more ligands on the atom, one search alone can miss a far lower form. ", "Molecules and crystals passed our check of the changes between like cases, against measured or tabulated enthalpies, which include the vibrations that these energies lack. r²SCAN+rVV10's mean errors, with their shares of the enthalpies' mean size, were 0.17 eV (5%) for 19 sublimations of halides, 0.10 eV (9%) for 13 gaseous dimers and adducts, 0.31 eV (33%) for 9 gas reactions that each exchange two to four F for Cl (half of it from InF₃ alone) and 0.33 eV (35%) for 4 reactions that form gaseous acetylacetonates. In the first two groups its values mostly lie above the enthalpies. On r²SCAN+rVV10's structures the four shares were 4, 8, 50 and 52% in HSE06-D3(BJ); 11, 10, 39 and 46% in rev-vdW-DF2; 43, 42, 41 and 53% in RPBE; 4, 5, 35 and 24% in ωB97M-V.", "Energies are electronic ones, extrapolated to no smearing, with no zero-point, thermal or entropy terms and no spin–orbit coupling. They hold for this slab and coverage, and the slab's size wasn't varied for this case.", "These are differences between minima. No barrier was calculated, nor any decomposition of the ligands, and each gas is the one written molecule, though some would condense or form larger ones."], "values": [{"quantity": "energy for the atom to leave as its plain halide", "definition": "[the starting surface] → [the surface without its Al atom and 3 F] + AlF₃", "eV": {"r²SCAN+rVV10": 5.7, "HSE06-D3(BJ)": 5.23, "rev-vdW-DF2": 4.76, "RPBE": 3.24, "ωB97M-V": 5.46}, "agreement": "The 4 methods with dispersion agree on the sign, and span 0.94 eV, or 16% of r²SCAN+rVV10's value. RPBE, without dispersion, has the same sign as r²SCAN+rVV10."}, {"quantity": "energy of the whole removal from this site", "definition": "[the starting surface] + 2 PEt₃ → [the surface without its Al atom and 3 F] + AlF₃(PEt₃)₂", "eV": {"r²SCAN+rVV10": 3.22, "HSE06-D3(BJ)": 2.81, "rev-vdW-DF2": 2.58, "RPBE": 1.69, "ωB97M-V": 3.19}, "agreement": "The 4 methods with dispersion agree on the sign, and span 0.64 eV, or 20% of r²SCAN+rVV10's value. RPBE, without dispersion, has the same sign as r²SCAN+rVV10."}, {"quantity": "energy of the vacancy's healing", "definition": "[the surface without its Al atom and 3 F] → [the surface without its Al atom and 3 F, with its other metal atoms free to change sites]", "eV": {"r²SCAN+rVV10": -0.71, "HSE06-D3(BJ)": -0.54, "rev-vdW-DF2": -0.72, "RPBE": -0.78, "ωB97M-V": -0.74}, "agreement": "The 4 methods with dispersion agree on the sign, and span 0.20 eV, or 28% of r²SCAN+rVV10's value. RPBE, without dispersion, has the same sign as r²SCAN+rVV10."}, {"quantity": "energy of the whole removal from the bulk crystal", "definition": "[one Al atom's share of the bulk crystal] + 2 PEt₃ → AlF₃(PEt₃)₂", "eV": {"r²SCAN+rVV10": 0.96, "HSE06-D3(BJ)": 0.71, "rev-vdW-DF2": 0.65, "RPBE": 0.27, "ωB97M-V": 0.98}, "agreement": "The 4 methods with dispersion agree on the sign, and span 0.33 eV, or 34% of r²SCAN+rVV10's value. RPBE, without dispersion, has the same sign as r²SCAN+rVV10."}], "notes": ["In 144 relaxations, from the site as it was prepared, the potential found no minimum for the Al atom with 2 PEt₃ on it, or for a state on the way to it. Most often a ligand was no longer bonded to the reacting atom. So the values that need it aren't given.", "The energies of leaving and removal are to the vacancy at the atom's own site. Adding the energy of healing gives them once its neighbours have moved."], "states": {"about": "All of these are r²SCAN+rVV10's, unless a key names another method. An atom's number is its place in the cell, and a bonded neighbour is any atom within about 1.3 times the sum of the covalent radii. A slab's gap and edges are those of the whole thin slab at its k-points, surface states and underside included, so they aren't the material's own. Where a molecule has no bound empty level, its LUMO is a state of its box. The dipole is the whole cell's, and is positive where its positive end is on top. Numbers differ from state to state. Positions are those of the reacting atom, its ligands and their bonded neighbours, or of the atoms around a vacancy, with the vacuum along +z.", "each": [{"state": "the starting surface", "formula": "Al₄₈F₁₄₄", "bonded_neighbours_Å": {"Al16": "F102 1.73, F103 1.75, F101 1.76, F100 1.76, F104 1.76"}, "bonds_that_tie_it_to_the_surface_Å": {"Al16": [1.73, 1.75, 1.76, 1.76, 1.76]}, "bader_charges_e": {"Al16": 2.66}, "gap_eV": {"r²SCAN+rVV10": 6.76, "HSE06-D3(BJ)": 8.2}, "band_edges_from_the_vacuum_eV": {"r²SCAN+rVV10": {"highest_filled": -10.18, "lowest_empty": -3.42}, "HSE06-D3(BJ)": {"highest_filled": -11.37, "lowest_empty": -3.17}}, "dipole_e_Å": 0.0, "positions_Å": "Al16 10.92 3.88 14.53; F100 12.66 4.09 14.42; F101 10.80 5.52 15.13; F102 10.51 4.20 12.88; F103 9.29 3.56 15.10; F104 11.20 2.14 14.41"}, {"state": "the surface with 1 PEt₃ on its Al atom", "formula": "Al₄₈PC₆H₁₅F₁₄₄", "other_starts_relaxed_by_dft_lie_higher_by_eV": [0.09, 0.09], "bonded_neighbours_Å": {"Al16": "F103 1.80, F101 1.81, F100 1.81, F104 1.82, F102 1.88, P193 2.51"}, "bonds_that_tie_it_to_the_surface_Å": {"Al16": [1.8, 1.81, 1.81, 1.82, 1.88]}, "ligands'_bonds_to_metal_atoms_Å": ["PEt₃: P193–Al16 2.51"], "rise_from_its_starting_place_Å": 0.32, "bader_charges_e": {"Al16": 2.6, "P193": 1.38, "sum over the ligands": 0.15}, "gap_eV": {"r²SCAN+rVV10": 4.86, "HSE06-D3(BJ)": 5.69}, "dipole_e_Å": 1.09}, {"state": "PEt₃", "formula": "PC₆H₁₅", "other_starts_relaxed_by_dft_lie_higher_by_eV": [0.1], "bader_charges_e": {"P1": 1.51}}, {"state": "the surface without its Al atom and 3 F", "formula": "Al₄₇F₁₄₁", "other_starts_relaxed_by_dft_lie_higher_by_eV": [0.11, 0.18, 0.31], "bonded_neighbours_Å": {"F100": "Al14 1.70", "F101": "Al17 1.64", "Al35": "F176 1.64, F146 1.74, F91 1.78, F103 1.85, F141 1.87", "Al15": "F174 1.64, F98 1.77, F97 1.80, F99 1.82, F137 1.84", "Al17": "F101 1.64, F60 1.76, F114 1.81, F64 1.83, F102 1.83", "Al44": "F179 1.64, F171 1.72, F166 1.77, F167 1.85, F172 1.88", "F99": "Al43 1.78, Al15 1.82", "Al43": "F170 1.73, F168 1.75, F172 1.76, F169 1.77, F99 1.78"}, "gap_eV": {"r²SCAN+rVV10": 6.02, "HSE06-D3(BJ)": 7.42}, "dipole_e_Å": 0.46, "positions_Å": "Al15 11.12 7.30 14.75; Al17 10.87 0.34 14.80; Al35 7.53 3.87 14.70; Al43 14.56 7.33 14.50; Al44 14.53 3.80 14.86; F99 12.89 7.02 15.03; F100 10.51 4.28 12.85; F101 11.01 1.89 15.33"}, {"state": "AlF₃(PEt₃)₂", "formula": "AlP₂C₁₂H₃₀F₃", "other_starts_relaxed_by_dft_lie_higher_by_eV": [0.08], "bonded_neighbours_Å": {"Al1": "F4 1.70, F3 1.70, F2 1.70, P27 2.51, P5 2.52"}, "bader_charges_e": {"Al1": 2.56, "F2": -0.9, "F3": -0.9, "F4": -0.9, "P5": 1.52, "P27": 1.53}, "homo_lumo_gap_eV": {"r²SCAN+rVV10": 5.54, "HSE06-D3(BJ)": 5.86}, "positions_Å": "Al1 10.13 10.79 9.77; F2 10.65 10.24 8.25; F3 8.77 11.80 9.87; F4 10.97 10.32 11.16; P5 11.61 12.80 9.45; C6 11.19 14.28 10.45; C7 10.62 13.94 11.83; C8 11.57 13.41 7.72; C9 10.15 13.56 7.18; C10 13.40 12.53 9.72; C11 13.76 12.24 11.17; H12 12.08 14.92 10.53; H13 10.45 14.85 9.88; H14 11.31 13.33 12.41; H15 9.70 13.37 11.72; H16 10.40 14.84 12.39; H17 12.12 14.35 7.66; H18 12.11 12.66 7.13; H19 10.16 13.94 6.16; H20 9.56 14.25 7.78; H21 9.63 12.60 7.18; H22 13.95 13.40 9.34; H23 13.67 11.68 9.09; H24 14.82 11.98 11.26; H25 13.17 11.42 11.57; H26 13.58 13.12 11.80; P27 8.66 8.76 9.94; C28 9.42 7.30 9.16; C29 10.73 6.91 9.83; C30 8.26 8.24 11.65; C31 7.49 6.93 11.81; C32 7.03 8.93 9.11; C33 7.17 9.51 7.70; H34 9.61 7.59 8.12; H35 8.71 6.46 9.14; H36 11.22 6.09 9.29; H37 11.42 7.75 9.86; H38 10.58 6.58 10.86; H39 9.21 8.21 12.19; H40 7.70 9.08 12.09; H41 6.52 6.97 11.30; H42 7.29 6.73 12.86; H43 8.05 6.09 11.41; H44 6.52 7.96 9.09; H45 6.44 9.60 9.73; H46 7.64 10.49 7.74; H47 7.78 8.87 7.06; H48 6.19 9.61 7.24"}, {"state": "AlF₃", "formula": "AlF₃", "bonded_neighbours_Å": {"Al1": "F4 1.63, F3 1.63, F2 1.63"}, "bader_charges_e": {"Al1": 2.6, "F4": -0.87}}, {"state": "the surface without its Al atom and 3 F, with its other metal atoms free to change sites", "formula": "Al₄₇F₁₄₁", "other_starts_relaxed_by_dft_lie_higher_by_eV": [0.34, 0.46, 0.76, 0.89], "bonded_neighbours_Å": {"Al44": "F101 1.77, F100 1.78, F99 1.81, F91 1.90, F102 1.93, F142 1.97", "F102": "Al17 1.89, Al44 1.93", "F99": "Al44 1.81, Al15 1.90", "F100": "Al44 1.78, Al14 1.80", "F101": "Al44 1.77, Al35 1.84", "Al35": "F177 1.63, F175 1.81, F104 1.82, F178 1.83, F101 1.84", "Al16": "F136 1.76, F149 1.78, F105 1.80, F178 1.82, F104 1.82, F103 1.83", "Al33": "F171 1.63, F148 1.77, F147 1.80, F172 1.81, F166 1.89"}, "gap_eV": {"r²SCAN+rVV10": 6.68, "HSE06-D3(BJ)": 8.1}, "dipole_e_Å": 0.27}]}, "run_times": ["r²SCAN+rVV10 relaxation in our DFT code, with the learned potential PET-MAD choosing the steps, 13 runs (188 to 214 atoms): 57 to 356 s each on 16 vCPUs (AMD EPYC, AMD EPYC 9755, Intel Xeon, Intel Xeon 6975P-C).", "r²SCAN+rVV10 single point in our DFT code, with a search for lower electronic states, 13 runs (188 to 214 atoms): 75 to 361 s each on 16 vCPUs (AMD EPYC, AMD EPYC 9755, Intel Xeon, Intel Xeon 6975P-C).", "search for low forms with the learned potential PET-MAD and D3(BJ), 4 runs (188 to 214 atoms): 2,913 to 7,490 s each on 16 vCPUs (AMD EPYC).", "search for low forms with the learned potential PET-MAD and D3(BJ), 3 runs (188 to 192 atoms): 2,976 to 3,801 s each on 32 vCPUs (AMD EPYC).", "rev-vdW-DF2 single point in our DFT code, with a search for lower electronic states, 4 runs (188 to 214 atoms): 57 to 171 s each on 16 vCPUs (AMD EPYC, AMD EPYC 9755).", "RPBE single point in our DFT code, with a search for lower electronic states, 4 runs (188 to 214 atoms): 40 to 135 s each on 16 vCPUs (AMD EPYC, AMD EPYC 9755).", "HSE06-D3(BJ) single point in our DFT code, with a search for lower electronic states, 2 runs (188 to 192 atoms): 16 to 24 s each on one H200.", "ωB97M-V single point in our DFT code, with a search for lower electronic states, 2 runs (188 to 192 atoms): 45 to 52 s each on one H200.", "HSE06-D3(BJ) single point in our DFT code, with a search for lower electronic states, 2 runs (188 to 214 atoms): 23 to 29 s each on one H100.", "ωB97M-V single point in our DFT code, with a search for lower electronic states, 2 runs (188 to 214 atoms): 46 to 52 s each on one H100.", "search for a molecule's low forms with the learned potential OrbMol-v2, 3 runs (4 to 48 atoms): 21 to 375 s each on 8 vCPUs (AMD EPYC, Intel Xeon).", "r²SCAN+rVV10 relaxation of a molecule in our DFT code, with the learned potential OrbMol-v2 choosing the steps, 5 runs (4 to 48 atoms): 13 to 121 s each on 16 vCPUs (AMD EPYC).", "r²SCAN+rVV10 single point of a molecule in our DFT code, with a search for lower electronic states, 3 runs (4 to 22 atoms): 29 to 63 s each on 8 vCPUs (AMD EPYC).", "rev-vdW-DF2 single point of a molecule in our DFT code, with a search for lower electronic states, 2 runs (4 to 22 atoms): 18 to 40 s each on 8 vCPUs (AMD EPYC).", "RPBE single point of a molecule in our DFT code, with a search for lower electronic states, 2 runs (4 to 22 atoms): 10 to 18 s each on 8 vCPUs (AMD EPYC).", "HSE06-D3(BJ) single point of a molecule in our DFT code, with a search for lower electronic states (22 atoms): 15 s on one H200.", "ωB97M-V single point of a molecule in our DFT code, with a search for lower electronic states (22 atoms): 21 s on one H200.", "r²SCAN+rVV10 single point of a molecule in our DFT code, with a search for lower electronic states, 2 runs (48 atoms): 52 to 158 s each on 16 vCPUs (AMD EPYC, Intel Xeon).", "rev-vdW-DF2 single point of a molecule in our DFT code, with a search for lower electronic states (48 atoms): 64 s on 16 vCPUs (AMD EPYC).", "RPBE single point of a molecule in our DFT code, with a search for lower electronic states (48 atoms): 69 s on 16 vCPUs (Intel Xeon).", "HSE06-D3(BJ) single point of a molecule in our DFT code, with a search for lower electronic states (48 atoms): 15 s on one H100.", "ωB97M-V single point of a molecule in our DFT code, with a search for lower electronic states (48 atoms): 28 s on one H100.", "HSE06-D3(BJ) single point of a molecule in our DFT code, with a search for lower electronic states (4 atoms): 20 s on 8 vCPUs (AMD EPYC).", "ωB97M-V single point of a molecule in our DFT code, with a search for lower electronic states (4 atoms): 63 s on 8 vCPUs (AMD EPYC).", "r²SCAN+rVV10 single point of the bulk crystal in our DFT code, with a search for lower electronic states (8 atoms): 4 s on 16 vCPUs (AMD EPYC).", "rev-vdW-DF2 single point of the bulk crystal in our DFT code, with a search for lower electronic states (8 atoms): 4 s on 16 vCPUs (AMD EPYC).", "RPBE single point of the bulk crystal in our DFT code, with a search for lower electronic states (8 atoms): 3 s on 16 vCPUs (AMD EPYC).", "HSE06-D3(BJ) single point of the bulk crystal in our DFT code, with a search for lower electronic states (8 atoms): 42 s on 16 vCPUs (AMD EPYC).", "ωB97M-V single point of the bulk crystal in our DFT code, with a search for lower electronic states (8 atoms): 23 s on one H200."]}